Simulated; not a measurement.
{"formula": "ZrGa3", "space_group": "I4/mmm", "property": "dilute substitutional solute", "of": {"solute": "Mo"}, "method": {"name": "r²SCAN supercell, relaxed in a fixed cell and corrected for its strain", "program": "dft", "known_error": "In pure non-magnetic metals, plain r²SCAN missed 22 measured heats of solution by 0.13 eV on average and up to 0.5, 32 changes of volume by 0.6 Å³ and up to 3.8, with transition metals' the worst, and 18 bindings with a vacancy by 0.07 eV and up to 0.2, and all three heats at saturation were 0.3 to 0.7 eV too high; no compound was checked."}, "notes": ["One atom of Mo took the place of one of Zr or Ga in a supercell of 72 atoms that repeats every 11.9 Å, and the atoms were relaxed in the fixed cell. Each of four unlike sites was calculated.", "An element's sites are numbered in the order in which the structure lists them."], "values": {"replaces": "Zr", "heat_of_solution_from_its_element_eV": 0.33, "chemical_potential_of_the_replaced_atom_for_that_heat_from_its_element_eV": -2.09, "heat_of_solution_at_saturation_eV": 1.05, "change_of_volume_Å3_per_solute_atom": -8.7}, "structure": {"cell": {"a": 3.951, "c": 17.465}, "sites": [["Zr", "4e", 0, 0, 0.1184], ["Ga", "4c", 0, 0.5, 0], ["Ga", "4d", 0, 0.5, 0.25], ["Ga", "4e", 0, 0, 0.3767]], "relaxed_in": "r²SCAN", "starting_structure": "a calculated one from the Materials Project"}, "ground_state": {"method": "r²SCAN", "program": "dft", "energy_above_hull_meV_per_atom": 0, "magnetic_order": "none"}, "notes_on_the_results": {"notes": ["Its heat of solution on Zr is 0.33 eV, counted from bcc Mo (space group Im-3m). That is for the growth of the host that favours the solute most, with a chemical potential, counted from the element at 0 K, of −2.09 eV for Zr, in equilibrium with elemental Ga. The heat would be 1.09 eV on Ga1, 1.15 eV on Ga3 and 1.22 eV on Ga2, in the growth that favours each. So those differences needn't be site preferences. The Mo prefers the site of Zr to that of Ga1 by 0.92 eV where the host is grown poorest in Zr, and the site of Zr to that of Ga1 by 0.28 eV where it is poorest in Ga. At saturation the heat on Zr is 1.05 eV, with chemical potentials, counted from the elements at 0 K, of −0.24 eV for Mo and −1.60 eV for Zr, in equilibrium with solid ZrGa₂ from our own calculations and solid MoGa₄ (structure by analogy). That heat depends on how stable solid ZrGa₂ and solid MoGa₄ really are, for which only a predicted structure was used. The higher the heat at saturation, the less dissolves.", "With the Mo on Zr, relaxing moves the nearest atoms: 12 Ga by 0.04 Å inwards on average. The Mo ends 0.03 Å off the site, and as nearest neighbours has 12 Ga at 2.73 to 3.00 Å. By the cell's stress and the host's bulk modulus, each atom of Mo would shrink the crystal by 8.7 Å³, or 51% of a mean atom's volume. For the fixed cell's strain, 0.01 eV has been taken off its energy there. The Mo has next to no moment.", "On Ga1 the Mo would change the volume by +4.1 Å³, and has 8 Ga at 2.74 to 2.77 Å and 4 Zr at 2.89 Å. On Ga3 it would change the volume by +0.9 Å³, and has 8 Ga at 2.80 to 2.96 Å and 4 Zr at 2.88 Å. On Ga2 it would change the volume by +2.4 Å³, and has 8 Ga at 2.77 Å and 4 Zr at 3.02 Å.", "No site between the atoms was calculated. Each cell was relaxed again after the Mo had been pushed 0.3 Å off its place, so that no symmetry could hold it. That gained no more than 0.02 eV. A lower form may still have been missed. Zero-point motion and the entropy of vibrations are left out."]}, "run_times": {"this_property": ["Choice of a supercell: 4 s on 16 vCPUs (AMD EPYC).", "r²SCAN single point, 3 runs (8 atoms, 1,125 k-points): 14 to 18 s each on 4 vCPUs (AMD EPYC), summing to 50 s.", "r²SCAN single point, 8 runs (72 atoms): from 42 s (16 k-points, spin-polarised) to 1.9 min (5×5×5 k-mesh) on 16 vCPUs (AMD EPYC), summing to 10 min.", "r²SCAN relaxation in a fixed cell, 12 runs (72 atoms, 16 k-points): from 27 s (4 steps) to 1.9 min (6 steps) on 16 vCPUs (AMD EPYC), summing to 12 min.", "Together these used 5.8 vCPU-hours.", "Its runs, timed or not, include those on the perfect crystal, but not any shared ones behind its elements' energies and its competing phases."]}}